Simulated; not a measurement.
{"formula": "MnPt5Cu2", "space_group": "I4/mmm", "property": "orbital make-up of the electronic states", "method": {"name": "r²SCAN, with Löwdin's projections of the states", "program": "our DFT code", "known_error": "In our tests on 61 crystals, our DFT code and VASP agreed within 0.05 eV on a centre and 1 point on a share nine times in ten, but another choice of orbitals often changes a share by 10 to 60% of itself, and typically moves a centre by 0.1 eV, or by 0.3 for an early metal's d and 0.7 for a metal's p."}, "notes": ["Our DFT code projects the states on free atoms' orbitals, made orthogonal by Löwdin's method, and our own script averages over energy, so counts and shares are approximate.", "A shell's centre is the mean energy of the middle 80% of its filled states, over all its element's atoms, and its marks are the means around their 10% and 90% points. Its count includes its share of the bonds, so a formally empty shell has one too.", "Energies are from the Fermi level, and states are counted down to −12 eV. A shell may have gaps between its marks, so its centre is a mean and needn't be a level. Weight in a distant band can pull a mark far out, and the centre too.", "Densities of states are of both spins, and are converged to about 5%, except beside narrow peaks and in dips. Those at the Fermi level are averaged over about 0.1 eV, so beside a steep edge they take in its tail.", "The rest of the states lies in shells that aren't named, such as most elements' outer s, or in no orbital, as between the atoms. Most metals' empty p shells aren't projected on, so their neighbours' counts and shares take in part of that weight.", "These states are calculated without spin–orbit coupling, which would split Pt 5d.", "The remaining notes are on the crystal's structure and ground state.", "r²SCAN can give a metal moments that are too large, or that the real one lacks, and can choose the wrong order."], "values": {"filled_shells": {"Mn 3d": {"electrons_per_atom": 5.5, "centre_eV": -2.86, "lower_mark_eV": -5.3, "upper_mark_eV": -0.9}, "Pt 5d": {"electrons_per_atom": 9.0, "centre_eV": -3.34, "lower_mark_eV": -5.8, "upper_mark_eV": -0.8}, "Cu 3d": {"electrons_per_atom": 9.7, "centre_eV": -2.43, "lower_mark_eV": -4.3, "upper_mark_eV": -1.0}}, "states_at_the_fermi_level_per_eV_per_atom": 0.59, "mean_states_per_eV_per_atom_in_ranges_from_the_fermi_level": {"−1.5 to 0 eV": 1.31, "−0.3 to 0 eV": 0.75, "0 to 0.3 eV": 0.56, "0 to 1.5 eV": 0.37}, "shares_at_the_fermi_level_percent": {"Pt 5d": 70, "Cu 3d": 11, "Mn 3d": 4, "the rest": 15}, "states_at_the_fermi_level_per_eV_per_atom_of_its_element": {"Mn 3d": 0.21, "Pt 5d": 0.66, "Cu 3d": 0.25}}, "structure": {"cell": {"a": 3.915, "c": 14.855}, "sites": [["Mn", "2a", 0, 0, 0], ["Pt", "2b", 0, 0, 0.5], ["Pt", "8g", 0, 0.5, 0.1306], ["Cu", "4e", 0, 0, 0.2506]], "relaxed_in": "r²SCAN", "starting_structure": "a calculated one from the Alexandria database"}, "ground_state": {"method": "r²SCAN", "program": "our DFT code", "energy_above_hull_meV_per_atom": 20, "magnetic_order": "ferromagnetic"}, "notes_on_the_results": {"notes": ["Within 1.5 eV of the Fermi level the density of states, per eV and atom and averaged over about 0.1 eV, is highest (1.93) at −1.45 eV. Within 1.5 eV of the Fermi level it is lowest (0.21) at the upper end of that range."]}, "run_times": {"this_property": ["Our DFT code, r²SCAN single point with density of states (8 atoms, 9×9×9 k-mesh, 17×17×17 k-mesh for the density of states, spin-polarised): 40 s on 16 vCPUs (AMD EPYC)."]}}